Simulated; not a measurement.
{"formula": "MgZnO2", "space_group": "I-42d", "property": "band gap under pressure", "method": {"name": "r²SCAN, from cells of slightly less and more volume with the shape and atoms relaxed, at 0 K", "program": "dft", "known_error": "In our tests of r²SCAN on nine mostly stiff crystals without moments, the gap's dE/d ln V was on average 1.0 eV from the measured one and its dE/dP 7 meV per GPa, though a soft crystal's error per GPa can be many times that."}, "notes": ["The remaining notes are on the crystal's structure and ground state.", "The gap in r²SCAN is typically 20 to 30% too narrow, by our tests."], "caution": "The crystal's structure or ground state is in some doubt; see the notes after the results.", "values": {"gap_slope_with_pressure_meV_per_GPa": 23.6, "gap_slope_with_log_volume_eV": -3.23, "least_direct_gap_slope_with_log_volume_eV": -3.23, "hydrostatic_bulk_modulus_GPa": 137}, "structure": {"cell": {"a": 4.541, "c": 9.161}, "sites": [["Mg", "4a", 0, 0, 0], ["Zn", "4b", 0, 0, 0.5], ["O", "8d", 0.2472, 0.25, 0.125]], "relaxed_in": "r²SCAN", "starting_structure": "a calculated one from the Alexandria database"}, "ground_state": {"method": "r²SCAN", "program": "dft", "energy_above_hull_meV_per_atom": 69, "band_gap_eV": 2.57, "magnetic_order": "none"}, "notes_on_the_results": {"notes": ["With 2% less and more volume (steps of 0.02 in ln V), and the shape and atoms relaxed, the pressure changes by +2.85 and −2.62 GPa, which is a bulk modulus of 137 GPa. Each 1% of volume changes a by 0.35% and c by 0.29%.", "The r²SCAN gap changes by +65 meV when squeezed and by −64 meV when stretched, so dE/d ln V is −3.23 eV and dE/dP is 23.6 meV per GPa.", "The gap stays direct, so the least direct gap has nearly the same slope.", "The remaining notes are on the crystal's structure and ground state.", "Another structure of this formula, one from the Materials Project in space group R-3m, lies 19 meV per atom below the crystal."]}, "run_times": {"this_property": ["r²SCAN relaxation in a fixed cell, 5 runs (8 atoms, 400 k-points): from 15 s (1 step) to 29 s (3 steps) on 4 vCPUs (AMD EPYC), summing to 1.7 min.", "r²SCAN single point with band energies, 3 runs (8 atoms, 5×5×5 k-mesh, bands at 39 k-points): 9 s each on 4 vCPUs (AMD EPYC), summing to 27 s.", "Together these used 8.7 vCPU-minutes."]}}